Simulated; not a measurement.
{"title": "On bare rutile SnO₂(110), MoF₆ converts the oxide: one Sn atom leaves with F ligands, and the rest of the reagent stays", "sort": "conversion", "process": "A model of a step in thermal atomic layer etching. Materials and reagents are varied systematically, so this pair needn't be a known or workable etch.", "surface": "bare rutile SnO₂(110). The reacting atom is one of the top Sn atoms, chosen for its low coordination. It starts with 5 O as neighbours.", "notation": "Each energy is that of its equation's right side less the left, so it's negative where energy is released. What isn't in square brackets is a gas.", "series": [{"series": "On oxides, MoF₆ converts the oxide: a metal atom leaves with F ligands, and the rest of the reagent stays", "what_changes": "the surface", "here": "bare rutile SnO₂(110)"}, {"series": "On the (110) face of a rutile dioxide, MoF₆ converts the oxide: a metal atom leaves with F ligands, and the rest of the reagent stays", "what_changes": "the compound", "here": "SnO₂"}, {"series": "On bare rutile SnO₂(110), a reagent converts the oxide: one Sn atom leaves with F ligands, and the rest of the reagent stays", "what_changes": "the reagent", "here": "MoF₆"}], "method": {"slab": "The slab was cut from the bulk crystal, with 4 trilayers, of which the lowest 2 are held. Its back is bare and relaxed. For this record DFT relaxed all but the 72 held atoms of the slab's 144 (Sn₄₈O₉₆), in a periodic cell of 11.71 by 11.71 Å at 70° (1.29 nm²) that is 32.5 Å high.", "dft": "Plane-wave PAW DFT in our DFT code, with a cutoff of 570 eV (around which the plane waves fade out), the Γ point alone, Gaussian smearing of 0.02 eV and a dipole correction. Each gas is one molecule in a box, at the same cutoff. Structures were converged on r²SCAN+rVV10's own forces, to 0.03 eV/Å unless a doubt says otherwise, by our optimiser, in which a learned potential only chooses the next point. Each energy is then a single point with a search for lower electronic states, magnetic ones included. The values in HSE06-D3(BJ), rev-vdW-DF2, RPBE and ωB97M-V are such single points on r²SCAN+rVV10's structures, and not those methods' own minima or saddles. RPBE has no dispersion term, so can put a state that dispersion binds, as it does a large adsorbed molecule, far too high.", "search": "Each changed surface was searched with the potential PET-MAD-S 1.6, learned from r²SCAN without spin, with D3(BJ) added, in 480 relaxations from random starts, short hot dynamics, ligands placed anew and hops of anions. Only forms in which every ligand is whole and bonded to some metal atom or the new centre, and no other metal atom has moved by over 1.6 Å, were counted. Those counts include a deeper search, from new starts and with more moves of anions, for the surface with 1 Mo in place of its Sn atom, and 2 F adsorbed. Molecules' shapes and spins were searched with the learned potential OrbMol-v2. DFT relaxed the lowest one or few of each, and its own lowest is given. A lower form may exist."}, "known_errors": ["This sort of step hasn't been checked against measurements on surfaces.", "A search with twice the effort and another seed led DFT to a form of one of the changed surfaces over 0.1 eV lower in 11 of 46 repeated cases (by up to 1.33 eV). Those repeats were made without any deeper search. On halides, slabs with 1.5 to 2.1 times the atoms changed 12 cases' energies by 0.076 eV on average (2.1% of their mean size), and by at most 0.22. VASP, on the same structures and where it found the same total moments, changed 26 cases' energies by 0.035 eV on average (1.3% of their mean size), and by at most 0.18. A finer k-mesh changed 24 cases' energies by 0.007 eV on average (0.2% of their mean size), and by at most 0.08.", "With two or more ligands on the atom, one search alone can miss a far lower form. ", "Molecules and crystals passed our check of the changes between like cases, against measured or tabulated enthalpies, which include the vibrations that these energies lack. r²SCAN+rVV10's mean errors, with their shares of the enthalpies' mean size, were 0.17 eV (5%) for 19 sublimations of halides, 0.10 eV (9%) for 13 gaseous dimers and adducts, 0.31 eV (33%) for 9 gas reactions that each exchange two to four F for Cl (half of it from InF₃ alone) and 0.33 eV (35%) for 4 reactions that form gaseous acetylacetonates. In the first two groups its values mostly lie above the enthalpies. On r²SCAN+rVV10's structures the four shares were 4, 8, 50 and 52% in HSE06-D3(BJ); 11, 10, 39 and 46% in rev-vdW-DF2; 43, 42, 41 and 53% in RPBE; 4, 5, 35 and 24% in ωB97M-V.", "Energies are electronic ones, extrapolated to no smearing, with no zero-point, thermal or entropy terms and no spin–orbit coupling. They hold for this slab and coverage, and the slab's size wasn't varied for this case.", "These are differences between minima. No barrier was calculated, nor any decomposition of the ligands, and each gas is the one written molecule, though some would condense or form larger ones.", "A conversion counts from the free reagent and the bare surface, so it includes the binding of all that stays. The merely adsorbed reagent may lie far lower, so a negative value doesn't show that the oxide is etched."], "doubts": ["Binding on this face changes with the number of layers. On the bare slab, split water is bound about 0.1 eV (6%) more weakly than with five or six."], "values": [{"quantity": "energy of the conversion", "definition": "[the starting surface] + MoF₆ → [the surface with 1 Mo in place of its Sn atom, and 2 F adsorbed] + SnF₄", "eV": {"r²SCAN+rVV10": -0.39, "HSE06-D3(BJ)": -0.6, "rev-vdW-DF2": -0.28, "RPBE": -0.23, "ωB97M-V": -0.78}, "agreement": "The 4 methods with dispersion agree on the sign, and span 0.50 eV, or 128% of r²SCAN+rVV10's value. RPBE, without dispersion, has the same sign as r²SCAN+rVV10."}], "notes": ["In the converted surface, 1 of the surface's own O has changed site. That state's energy includes this, on which the methods can differ much."], "states": {"about": "All of these are r²SCAN+rVV10's, unless a key names another method. An atom's number is its place in the cell, and a bonded neighbour is any atom within about 1.3 times the sum of the covalent radii. A slab's gap and edges are those of the whole thin slab at its k-points, surface states and underside included, so they aren't the material's own. Where a molecule has no bound empty level, its LUMO is a state of its box. The dipole is the whole cell's, and is positive where its positive end is on top. Numbers differ from state to state. Positions are those of the reacting atom, its ligands and their bonded neighbours, or of the atoms around a vacancy, with the vacuum along +z.", "each": [{"state": "the starting surface", "formula": "Sn₄₈O₉₆", "bonded_neighbours_Å": {"Sn116": "O104 1.98, O127 2.05, O128 2.05, O134 2.05, O133 2.05"}, "bonds_that_tie_it_to_the_surface_Å": {"Sn116": [1.98, 2.05, 2.05, 2.05, 2.05]}, "bader_charges_e": {"Sn116": 2.53}, "gap_eV": {"r²SCAN+rVV10": 1.44, "HSE06-D3(BJ)": 2.43}, "band_edges_from_the_vacuum_eV": {"r²SCAN+rVV10": {"highest_filled": -7.84, "lowest_empty": -6.4}, "HSE06-D3(BJ)": {"highest_filled": -8.65, "lowest_empty": -6.22}}, "dipole_e_Å": -0.02}, {"state": "MoF₆", "formula": "MoF₆", "bonded_neighbours_Å": {"Mo1": "F5 1.83, F4 1.83, F7 1.83, F3 1.83, F6 1.83, F2 1.83"}, "bader_charges_e": {"Mo1": 3.25, "F7": -0.54}}, {"state": "the surface with 1 Mo in place of its Sn atom, and 2 F adsorbed", "formula": "MoSn₄₇O₉₆F₂", "other_starts_relaxed_by_dft_lie_higher_by_eV": [0.0, 0.04, 0.12], "bonded_neighbours_Å": {"Mo144": "O133 1.65, O127 1.94, O126 1.94, O132 2.18, O142 2.23, O140 2.30, O104 2.34"}, "bonds_that_tie_it_to_the_surface_Å": {"Mo144": [1.94, 1.94, 2.18, 2.23, 2.3, 2.34]}, "ligands'_bonds_to_metal_atoms_Å": ["F: F145–Sn118 1.92", "F: F146–Sn121 2.13, F146–Sn122 2.09"], "bader_charges_e": {"Mo144": 2.76, "F145": -0.73, "F146": -0.75, "sum over the ligands": -1.48}, "gap_eV": {"r²SCAN+rVV10": 1.53, "HSE06-D3(BJ)": 2.52}, "band_edges_from_the_vacuum_eV": {"r²SCAN+rVV10": {"highest_filled": -8.06, "lowest_empty": -6.53}, "HSE06-D3(BJ)": {"highest_filled": -8.86, "lowest_empty": -6.34}}, "dipole_e_Å": -0.16}, {"state": "SnF₄", "formula": "SnF₄", "bonded_neighbours_Å": {"Sn1": "F5 1.88, F4 1.88, F2 1.88, F3 1.88"}, "bader_charges_e": {"Sn1": 2.72, "F2": -0.68, "F3": -0.68, "F4": -0.68, "F5": -0.68}, "homo_lumo_gap_eV": {"r²SCAN+rVV10": 6.39, "HSE06-D3(BJ)": 7.95}}]}, "run_times": ["r²SCAN+rVV10 relaxation in our DFT code, with the learned potential PET-MAD choosing the steps, 5 runs (144 to 146 atoms): 77 to 321 s each on 16 vCPUs (AMD EPYC, Intel Xeon).", "r²SCAN+rVV10 single point in our DFT code, with a search for lower electronic states, 5 runs (144 to 146 atoms): 75 to 644 s each on 16 vCPUs (AMD EPYC, Intel Xeon).", "search for low forms with the learned potential PET-MAD and D3(BJ), 4 runs (146 to 147 atoms): 2,470 to 3,445 s each on 16 vCPUs (AMD EPYC, Intel Xeon).", "search for low forms with the learned potential PET-MAD and D3(BJ) (144 atoms): 1,638 s on 32 vCPUs (Intel Xeon).", "rev-vdW-DF2 single point in our DFT code, with a search for lower electronic states, 2 runs (144 to 146 atoms): 55 to 79 s each on 16 vCPUs (AMD EPYC).", "RPBE single point in our DFT code, with a search for lower electronic states, 2 runs (144 to 146 atoms): 53 to 79 s each on 16 vCPUs (AMD EPYC, Intel Xeon).", "HSE06-D3(BJ) single point in our DFT code, with a search for lower electronic states (144 atoms): 14 s on one H200.", "ωB97M-V single point in our DFT code, with a search for lower electronic states (144 atoms): 31 s on one H200.", "search for a molecule's low forms with the learned potential OrbMol-v2, 2 runs (5 to 7 atoms): 13 to 17 s each on 8 vCPUs (AMD EPYC, Intel Xeon).", "r²SCAN+rVV10 relaxation of a molecule in our DFT code, with the learned potential OrbMol-v2 choosing the steps, 2 runs (5 to 7 atoms): 15 to 21 s each on 16 vCPUs (AMD EPYC).", "r²SCAN+rVV10 single point of a molecule in our DFT code, with a search for lower electronic states, 2 runs (5 to 7 atoms): 35 to 43 s each on 8 vCPUs (AMD EPYC).", "rev-vdW-DF2 single point of a molecule in our DFT code, with a search for lower electronic states, 2 runs (5 to 7 atoms): 20 s each on 8 vCPUs (AMD EPYC).", "RPBE single point of a molecule in our DFT code, with a search for lower electronic states, 2 runs (5 to 7 atoms): 10 to 12 s each on 8 vCPUs (AMD EPYC).", "HSE06-D3(BJ) single point of a molecule in our DFT code, with a search for lower electronic states, 2 runs (5 to 7 atoms): 9 to 10 s each on one H200.", "ωB97M-V single point of a molecule in our DFT code, with a search for lower electronic states, 2 runs (5 to 7 atoms): 13 to 19 s each on one H200.", "HSE06-D3(BJ) single point in our DFT code, with a search for lower electronic states (146 atoms): 17 s on one H100.", "ωB97M-V single point in our DFT code, with a search for lower electronic states (146 atoms): 42 s on one H100."]}